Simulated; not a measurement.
{"formula": "La2RuIr3Ge4", "space_group": "P-4m2", "property": "plasma frequency and Fermi velocity", "method": {"name": "r²SCAN", "program": "The DFT code and BoltzTraP2 26.3.1", "known_error": "In our tests on 28 metals, its plasma frequencies missed the measured ones by 13% in the median and were mostly too high, most of all in the magnets Fe and FeSn, at 1.7 and 2.6 times the measured."}, "notes": ["BoltzTraP2 interpolated the bands from 276 irreducible k-points. The sums over the Fermi surface are at 300 K, without spin–orbit coupling. The plasma frequency is Drude's, unscreened. All electrons are taken to have one mean free path λ, which isn't calculated. Correlations that make electrons heavier are left out."], "structure": {"cell": {"a": 4.336, "c": 9.945}, "sites": [["La", "2g", 0, 0.5, 0.2511], ["Ru", "1a", 0, 0, 0], ["Ir", "1b", 0.5, 0.5, 0], ["Ir", "2g", 0, 0.5, 0.6257], ["Ge", "1c", 0.5, 0.5, 0.5], ["Ge", "1d", 0, 0, 0.5], ["Ge", "2g", 0, 0.5, 0.8761]], "relaxed_in": "r²SCAN", "starting_structure": "a calculated one from the Alexandria database"}, "values": {"plasma_frequency_eV": 3.68, "rms_fermi_velocity_1e5_m_per_s": 4.53, "resistivity_times_mean_free_path_1e-16_ohm_m2": 17.9, "lowest_plasma_frequency_eV": 1.63, "highest_plasma_frequency_eV": 4.36, "resistivity_times_mean_free_path_along_best_axis_1e-16_ohm_m2": 13.1, "resistivity_times_mean_free_path_along_worst_axis_1e-16_ohm_m2": 69.5}, "ground_state": {"method": "r²SCAN", "program": "dft", "energy_above_hull_meV_per_atom": 14, "magnetic_order": "none"}, "notes_on_the_results": {"notes": ["The plasma frequency is 4.36 eV in the ab plane and 1.63 along c, with a root mean square of 3.68. On their own k-mesh, these sums have 0.47 states per eV and atom at the Fermi level.", "The resistivity times λ is 13.1 × 10⁻¹⁶ Ω m² in the ab plane and 69.5 along c, with a harmonic mean of 17.9."]}, "run_times": {"this_property": ["r²SCAN single point with band energies (10 atoms, 256 k-points, bands at 50 k-points): 32 s on 4 vCPUs (AMD EPYC).", "r²SCAN single point with band energies, 4 runs (10 atoms, 256 k-points): from 15 s (bands at 126 k-points) to 30 s (bands at 320 k-points) on 16 vCPUs (AMD EPYC), summing to 89 s.", "BoltzTraP2, band interpolation and Boltzmann transport, 3 runs (10 atoms, 8 bands): from 3 s (50 irreducible k-points) to 4 s (126 irreducible k-points) on 4 vCPUs (AMD EPYC), summing to 10 s.", "Together these used 27 vCPU-minutes."]}}